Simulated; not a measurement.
{"formula": "NiMnO3", "space_group": "R-3", "property": "infrared spectrum", "method": {"name": "PBEsol+U (U = 3.9 eV on Mn and 6.2 eV on Ni), from the harmonic vibrations at Γ and the Born charges", "program": "dft", "known_error": "In our tests of r²SCAN on 200 measured infrared and Raman lines of 41 crystals, half of the frequencies were within 1.6% and nine in ten within 7%, soft ones worst, but no intensity was compared with a measurement; none of those tests was in PBEsol+U."}, "notes": ["By symmetry, the optical modes are 5Ag + 5Eg, seen in Raman spectra alone; and 4Au + 4Eu, seen in infrared spectra alone.", "The lines are at their harmonic, transverse frequencies. Stability away from Γ wasn't calculated. Only some are described one by one, mostly the strongest. Intensities are areas, averaged over directions and for a mole of the formula as it's written. A relative one has the largest as 100, and is null where symmetry forbids the line. Brackets give the direction of the field that is absorbed. Only the main shares of the kinetic energy are given. A line with no motion named may still stretch bonds.", "The remaining notes are on the crystal's structure and ground state.", "In our tests on oxides, the gap in r²SCAN with a U missed measured ones by 0.5 eV on average, and was about as often too wide as too narrow.", "r²SCAN+U can choose the wrong magnetic order, or give one to a crystal that really has none."], "structure": {"cell": {"a": 4.908, "c": 13.619}, "sites": [["Ni", "6c", 0, 0, 0.1441], ["Mn", "6c", 0, 0, 0.3433], ["O", "18f", 0.019, 0.3147, 0.2555]], "relaxed_in": "r²SCAN+U (U = 2.4 eV on Ni and 1.7 eV on Mn)", "starting_structure": "a calculated one from the Materials Project"}, "values": {"infrared_active_lines": 8, "strongest_line_cm-1": 519, "its_intensity_km_per_mol": 2141, "total_intensity_km_per_mol": 3668, "highest_polar_longitudinal_frequency_cm-1": 683, "lines": [{"frequency_cm-1": 192, "symmetry": "Ag", "relative_intensity": null, "raman_active": true, "kinetic_energy": "Ni 88%"}, {"frequency_cm-1": 284, "symmetry": "Au (∥ c)", "relative_intensity": 11, "raman_active": false, "kinetic_energy": "Ni 60%, O 28%", "motion": "stretches Ni–O"}, {"frequency_cm-1": 405, "symmetry": "Eu (⊥ c)", "relative_intensity": 3, "raman_active": false, "kinetic_energy": "O 95%"}, {"frequency_cm-1": 519, "symmetry": "Eu (⊥ c)", "relative_intensity": 100, "raman_active": false, "kinetic_energy": "O 77%, Mn 22%", "motion": "stretches Mn–O"}, {"frequency_cm-1": 568, "symmetry": "Eu (⊥ c)", "relative_intensity": 22, "raman_active": false, "kinetic_energy": "O 91%", "motion": "stretches Ni–O and Mn–O"}, {"frequency_cm-1": 586, "symmetry": "Au (∥ c)", "relative_intensity": 32, "raman_active": false, "kinetic_energy": "O 62%, Mn 38%", "motion": "stretches Mn–O"}, {"frequency_cm-1": 662, "symmetry": "Ag", "relative_intensity": null, "raman_active": true, "kinetic_energy": "O 100%", "motion": "stretches Ni–O and Mn–O"}], "all_absorbing_lines_cm-1": [244, 284, 401, 405, 519, 568, 586, 608], "their_relative_intensities": [2, 11, 0, 3, 100, 22, 32, 1]}, "ground_state": {"method": "r²SCAN+U", "program": "dft", "energy_above_hull_meV_per_atom": 0, "magnetic_order": "ferrimagnetic"}, "notes_on_the_results": {"notes": ["Perturbation theory here doesn't take r²SCAN+U with spin, so the crystal was relaxed again in PBEsol+U, with a U of 3.9 eV on Mn and 6.2 eV on Ni. These results are for that crystal, and the structure that is given is the one from which it began. The new cell is 0.4% larger, and its gap on the k-mesh is 1.97 eV.", "The Born charges, as means over directions and each element's atoms, are 2.21 for Ni, 3.79 for Mn and −2.00 for O."]}, "run_times": {"this_property": ["PBEsol+U single point, 2 runs (10 atoms, spin-polarised): 9 s (100 k-points) and 32 s (432 k-points) on 4 vCPUs (Intel Xeon).", "PBEsol+U relaxation (10 atoms, 100 k-points, spin-polarised, 5 steps): 33 s on 4 vCPUs (Intel Xeon).", "PBEsol+U single point with band energies, 2 runs (10 atoms, 432 k-points, spin-polarised): 8 s (bands at 141 k-points) and 8 s (bands at 114 k-points) on 16 vCPUs (AMD EPYC).", "PBEsol+U single point with band energies (10 atoms, 432 k-points, bands at 57 k-points, spin-polarised): 73 s on 4 vCPUs (Intel Xeon).", "PBEsol+U DFPT Γ-point phonons, permittivity and Born charges with their ground state (10 atoms, 196 k-points, 256-point k-mesh for the field's response in a reduced basis, spin-polarised): 4.0 min on 16 vCPUs (AMD EPYC).", "Together these used 79 vCPU-minutes."]}}